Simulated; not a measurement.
{"formula": "ScZr4N5", "space_group": "I4/m", "property": "electric field gradients and quadrupole couplings", "method": {"name": "r²SCAN", "program": "dft", "known_error": "In our tests on 74 crystals, 83 quadrupole couplings of various elements lay typically 10% from the measured ones, and within 25% four times in five, though small ones can be far off."}, "notes": ["The gradients are for atoms at rest. Vzz is the tensor's principal value of largest size. A coupling is the size of eQVzz/h, for the isotope's tabulated quadrupole moment Q (Stone, IAEA, INDC(NDS)-0833, 2021). A site's number counts its element's sites in the structure's order."], "caution": "Some of these results are doubtful; see the notes after them.", "values": {"sites": {"Sc": {"Vzz_1e21_V_per_m2": 0.47, "asymmetry": 0.0, "Vzz_axis": "along c (towards a neighbouring N)", "isotope": "45Sc", "quadrupole_coupling_size_MHz": 2.51, "highest_NQR_line_MHz": 0.538}, "Zr": {"Vzz_1e21_V_per_m2": -0.64, "asymmetry": 0.59, "isotope": "91Zr", "quadrupole_coupling_size_MHz": 2.73, "highest_NQR_line_MHz": 0.774}, "N1": {"Vzz_1e21_V_per_m2": 0.21, "asymmetry": 0.0, "isotope": "14N", "quadrupole_coupling_size_MHz": 0.104, "highest_NQR_line_MHz": 0.078}, "N2": {"Vzz_1e21_V_per_m2": -0.28, "asymmetry": 0.68, "isotope": "14N", "quadrupole_coupling_size_MHz": 0.136, "highest_NQR_line_MHz": 0.125}}}, "structure": {"cell": {"a": 7.218, "c": 4.571}, "sites": [["Sc", "2a", 0, 0, 0], ["Zr", "8h", 0.2009, 0.3976, 0], ["N", "2b", 0, 0, 0.5], ["N", "8h", 0.0977, 0.7024, 0]], "relaxed_in": "r²SCAN", "starting_structure": "a calculated one from the Alexandria database"}, "ground_state": {"method": "r²SCAN", "program": "dft", "energy_above_hull_meV_per_atom": 5, "magnetic_order": "none"}, "notes_on_the_results": {"notes": ["At Zr, N1 and N2, a coarser mesh of k-points may change the gradient by up to a quarter, or by 0.04 × 10²¹ V/m² where it is small."]}, "run_times": {"this_property": ["r²SCAN single point with electric field gradients, 2 runs (10 atoms): 9 s (2,048 k-points) and 15 s (4,000 k-points) on 16 vCPUs (AMD EPYC)."]}}